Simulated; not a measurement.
{"formula": "Y3Zn7Ga4", "space_group": "C2/m", "property": "plasma frequency and Fermi velocity", "method": {"name": "r²SCAN", "program": "The DFT code and BoltzTraP2 26.3.1", "known_error": "In our tests on 28 metals, its plasma frequencies missed the measured ones by 13% in the median and were mostly too high, most of all in the magnets Fe and FeSn, at 1.7 and 2.6 times the measured."}, "notes": ["BoltzTraP2 interpolated the bands from 5121 irreducible k-points. The sums over the Fermi surface are at 300 K, without spin–orbit coupling. The plasma frequency is Drude's, unscreened. All electrons are taken to have one mean free path λ, which isn't calculated. Correlations that make electrons heavier are left out."], "values": {"plasma_frequency_eV": 3.49, "rms_fermi_velocity_1e5_m_per_s": 5.67, "resistivity_times_mean_free_path_1e-16_ohm_m2": 24.8, "lowest_plasma_frequency_eV": 2.86, "highest_plasma_frequency_eV": 4.14, "resistivity_times_mean_free_path_along_best_axis_1e-16_ohm_m2": 17.9, "resistivity_times_mean_free_path_along_worst_axis_1e-16_ohm_m2": 38.0}, "structure": {"cell": {"a": 15.62, "b": 4.21, "c": 9.422, "beta": 126.86}, "sites": [["Y", "2a", 0, 0, 0], ["Y", "4i", 0.3015, 0, 0.3013], ["Zn", "2c", 0, 0, 0.5], ["Zn", "4i", 0.1445, 0, 0.4225], ["Zn", "4i", 0.3434, 0, 0.9805], ["Zn", "4i", 0.4981, 0, 0.6914], ["Ga", "4i", 0.1402, 0, 0.86], ["Ga", "4i", 0.3451, 0, 0.7167]], "relaxed_in": "r²SCAN", "starting_structure": "a calculated one from the Alexandria database"}, "ground_state": {"method": "r²SCAN", "program": "dft", "energy_above_hull_meV_per_atom": 18, "magnetic_order": "none"}, "notes_on_the_results": {"notes": ["The plasma frequency is 4.14 eV along b, 3.34 at 18° from c and 2.86 at 18° from the normal to the bc plane, with a root mean square of 3.49. On their own k-mesh, these sums have 0.26 states per eV and atom at the Fermi level.", "The resistivity times λ is 17.9 × 10⁻¹⁶ Ω m² along b, 25.9 at 15° from c and 38.0 at 15° from the normal to the bc plane, with a harmonic mean of 24.8."]}, "run_times": {"this_property": ["r²SCAN single point with band energies, 11 runs (14 atoms, 225 k-points): from 11 s (bands at 85 k-points) to 74 s (bands at 1,707 k-points) on 16 vCPUs (AMD EPYC), summing to 7.8 min.", "BoltzTraP2, band interpolation and Boltzmann transport, 4 runs (14 atoms, 7 bands): from 4 s (85 irreducible k-points) to 23 s (1,840 irreducible k-points) on 4 vCPUs (AMD EPYC), summing to 40 s.", "BoltzTraP2, band interpolation and Boltzmann transport (14 atoms, 7 bands, 5,121 irreducible k-points): 85 s on 32 vCPUs (Intel Xeon).", "Together these used 2.9 vCPU-hours."]}}